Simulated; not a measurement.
{"formula": "Fe2SnBr8", "space_group": "C2/m", "property": "magnetocrystalline anisotropy and orbital moments", "method": {"name": "r²SCAN with spin–orbit coupling, in the projected form, by second variation", "program": "dft", "known_error": "On insulators with first-row d³ or high-spin d⁵ ions in our tests, it missed the measured anisotropy by up to 0.35 meV per magnetic atom. On eight of those in the DFT code, second variation missed by up to 0.13 meV, which was half of that crystal's measured value, and gave the wrong sign for one with a tiny anisotropy. r²SCAN has no unique form for spins that can tilt. On 60 random magnets with small cells, in the DFT code but with older PAW data and coarser k-meshes, the spin–orbit part in its multicollinear form, which we trust less, differed from the projected form's by a median of 21%, and had the other sign for 6. In the projected form, second variation came within 10% of self-consistent runs for 56 of the 58 of those that had both."}, "notes": ["The anisotropy is for 0 K, and includes the dipolar energy. We haven't tested the orbital moments against measurements.", "An element's sites are numbered as they come in the structure.", "The remaining notes are on the crystal's structure and ground state.", "In our tests on five chlorides and bromides, the gap in r²SCAN with a U was up to 1.5 eV too narrow.", "r²SCAN+U+rVV10 can choose the wrong magnetic order, or give one to a crystal that really has none."], "caution": "Some of these results are doubtful; see the notes after them.", "values": {"anisotropy_constant_MJ_per_m3": 0.042, "anisotropy_energy_meV_per_magnetic_atom": 0.047, "easy_axis": "[0.11 0 1]", "hard_axis": "[4 0 −1]", "direction_is_clear_of_the_known_error": false, "orbital_moments_μB": {"spins along [0.11 0 1]": {"Fe": 0.073, "Br1": 0.009, "Br2": 0.02, "Br3": 0.013}, "spins along b": {"Fe": 0.071, "Br1": 0.01, "Br2": 0.02, "Br3": 0.011}}}, "structure": {"cell": {"a": 13.889, "b": 7.886, "c": 6.655, "beta": 96.85}, "sites": [["Fe", "4i", 0.185, 0, 0.6314], ["Sn", "2a", 0, 0, 0], ["Br", "4i", 0.182, 0, 0.2743], ["Br", "4i", 0.3458, 0, 0.7662], ["Br", "8j", 0.0961, 0.2342, 0.7418]], "relaxed_in": "r²SCAN+U+rVV10 (U = 2.5 eV on Fe)", "starting_structure": "a calculated one, made by putting other elements into a structure from the Materials Project or the Crystallography Open Database and relaxing it with the learned potential PET-OMat"}, "ground_state": {"method": "r²SCAN+U+rVV10", "program": "dft", "energy_above_hull_meV_per_atom": 137, "magnetic_order": "antiferromagnetic"}, "notes_on_the_results": {"notes": ["In the calculated order, spins are opposed in all of the Fe–Fe pairs at 4.76 Å and in all at 5.23 Å. The real crystal's pattern can be another.", "Spin–orbit coupling is added to the collinear state by second variation. In r²SCAN the spin moments within atomic spheres are Fe ±3.72, Br1 ±0.12, Br2 ±0.18, Br3 ±0.14 μB. This calculation leaves out the U, so its moments and gap differ from the ground state's. Without spin–orbit coupling, and on a rough k-mesh, the gap is about 1.1 eV.", "The easiest direction comes out as [0.11 0 1]. Spins along b cost 0.047 meV per magnetic atom more, and along [4 0 −1], the hardest, 0.579. The barrier between the first two is K = 0.042 MJ/m³. K is less than semilocal functionals usually miss by in an insulator, so which direction is easier isn't settled.", "In meV per magnetic atom, the energy along b less that along [0.11 0 1] is made of +0.0332 from spin–orbit coupling in second variation and +0.0141 from the dipolar fields between the atoms (without a sample's shape). Half the change in each element's spin–orbit energy is Fe −0.0025, Sn −0.0272, Br +0.0532. That splits what two elements cause together equally between them, and would add up to the first part if second order were exact.", "Orbital moments are means over a site's atoms, projected on orthogonalised (Löwdin) atomic orbitals, in second variation, and positive where parallel to the atom's spin.", "The dipolar part is summed over the spin density of the run without spin–orbit coupling. It leaves out each atom's field on itself, taking an atom to be all the points that lie nearest to it. With touching spheres as the atoms, it would be +0.0131 meV per magnetic atom, in place of +0.0141.", "In its projected form, r²SCAN sees the spin density only along the direction that is being tested, so a tilt of the spins away from that direction has no exchange field.", "The finest k-mesh has 240 points, with a smearing of 0.05 eV. The directions are compared by their free energies at that smearing. The PAW data and the cutoff, of 561 eV, are the defaults of the DFT code."]}, "run_times": {"this_property": ["r²SCAN single point (11 atoms, 30 k-points, spin-polarised): 23 s on 4 vCPUs (Intel Xeon).", "NumPy and SciPy, dipolar sum over the spin density: 11 s on 4 vCPUs (Intel Xeon).", "r²SCAN single point with force-theorem magnetic anisotropy, continued from the converged state, 2 runs (11 atoms, 30 k-points, spin-polarised): 66 s and 2.5 min (240-point k-mesh for the non-self-consistent bands) on 4 vCPUs (Intel Xeon).", "Together these used 17 vCPU-minutes."]}}